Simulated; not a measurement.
{"formula": "ScPtGaGe", "space_group": "Amm2", "property": "plasma frequency and Fermi velocity", "method": {"name": "r²SCAN", "program": "The DFT code and BoltzTraP2 26.3.1", "known_error": "In our tests on 28 metals, its plasma frequencies missed the measured ones by 13% in the median and were mostly too high, most of all in the magnets Fe and FeSn, at 1.7 and 2.6 times the measured."}, "notes": ["BoltzTraP2 interpolated the bands from 261 irreducible k-points. The sums over the Fermi surface are at 300 K, without spin–orbit coupling. The plasma frequency is Drude's, unscreened. All electrons are taken to have one mean free path λ, which isn't calculated. Correlations that make electrons heavier are left out."], "structure": {"cell": {"a": 6.518, "b": 4.217, "c": 9.851}, "sites": [["Sc", "2a", 0, 0, 0], ["Sc", "2b", 0.5, 0, 0.1647], ["Pt", "2a", 0, 0, 0.2837], ["Pt", "2b", 0.5, 0, 0.8772], ["Ga", "4c", 0.2015, 0, 0.7092], ["Ge", "4c", 0.2927, 0, 0.4581]], "relaxed_in": "r²SCAN", "starting_structure": "a calculated one from the Open Quantum Materials Database"}, "values": {"plasma_frequency_eV": 3.72, "rms_fermi_velocity_1e5_m_per_s": 4.75, "resistivity_times_mean_free_path_1e-16_ohm_m2": 20.6, "lowest_plasma_frequency_eV": 3.2, "highest_plasma_frequency_eV": 4.16, "resistivity_times_mean_free_path_along_best_axis_1e-16_ohm_m2": 16.2, "resistivity_times_mean_free_path_along_worst_axis_1e-16_ohm_m2": 23.8}, "ground_state": {"method": "r²SCAN", "program": "dft", "energy_above_hull_meV_per_atom": 70, "magnetic_order": "none"}, "notes_on_the_results": {"notes": ["The plasma frequency is 4.16 eV along c, 3.72 along b and 3.20 along a, with a root mean square of 3.72. On their own k-mesh, these sums have 0.40 states per eV and atom at the Fermi level.", "The resistivity times λ is 16.2 × 10⁻¹⁶ Ω m² along c, 23.6 along a and 23.8 along b, with a harmonic mean of 20.6."]}, "run_times": {"this_property": ["r²SCAN single point with band energies (8 atoms, 320 k-points, bands at 108 k-points): 42 s on 4 vCPUs (Intel Xeon).", "r²SCAN single point with band energies, 2 runs (8 atoms, 320 k-points): 11 s (bands at 320 k-points) and 29 s (bands at 261 k-points) on 16 vCPUs.", "BoltzTraP2, band interpolation and Boltzmann transport, 2 runs (8 atoms, 5 bands): 7 s (108 irreducible k-points) and 8 s (261 irreducible k-points) on 4 vCPUs (AMD EPYC).", "Together these used 14 vCPU-minutes."]}}